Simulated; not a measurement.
{"formula": "ZnS", "space_group": "P3m1", "property": "a calculation that gave no result", "of": {"calculation": "a search for hops in a learned potential", "settings": {"ion": "S", "by": "interstitial"}}, "method": {"name": "a search for hops in a learned potential, for the crystal as relaxed in r²SCAN", "program": "UPET 0.3.1, and the DFT code"}, "notes": ["The remaining notes are on the crystal's structure and ground state.", "The gap in r²SCAN is typically 20 to 30% too narrow, by our tests."], "structure": {"cell": {"a": 3.81, "c": 56.043}, "sites": [["Zn", "1a", 0, 0, 0], ["Zn", "1a", 0, 0, 0.1112], ["Zn", "1a", 0, 0, 0.2778], ["Zn", "1a", 0, 0, 0.389], ["Zn", "1a", 0, 0, 0.5555], ["Zn", "1a", 0, 0, 0.7778], ["Zn", "1b", "1/3", "2/3", 0.0556], ["Zn", "1b", "1/3", "2/3", 0.2222], ["Zn", "1b", "1/3", "2/3", 0.4445], ["Zn", "1b", "1/3", "2/3", 0.611], ["Zn", "1b", "1/3", "2/3", 0.7223], ["Zn", "1b", "1/3", "2/3", 0.8889], ["Zn", "1c", "2/3", "1/3", 0.1667], ["Zn", "1c", "2/3", "1/3", 0.3334], ["Zn", "1c", "2/3", "1/3", 0.5], ["Zn", "1c", "2/3", "1/3", 0.6667], ["Zn", "1c", "2/3", "1/3", 0.8333], ["Zn", "1c", "2/3", "1/3", 0.9445], ["S", "1a", 0, 0, 0.0696], ["S", "1a", 0, 0, 0.2361], ["S", "1a", 0, 0, 0.3473], ["S", "1a", 0, 0, 0.5139], ["S", "1a", 0, 0, 0.7361], ["S", "1a", 0, 0, 0.9584], ["S", "1b", "1/3", "2/3", 0.0139], ["S", "1b", "1/3", "2/3", 0.1806], ["S", "1b", "1/3", "2/3", 0.4029], ["S", "1b", "1/3", "2/3", 0.5694], ["S", "1b", "1/3", "2/3", 0.6806], ["S", "1b", "1/3", "2/3", 0.8472], ["S", "1c", "2/3", "1/3", 0.1251], ["S", "1c", "2/3", "1/3", 0.2917], ["S", "1c", "2/3", "1/3", 0.4584], ["S", "1c", "2/3", "1/3", 0.6249], ["S", "1c", "2/3", "1/3", 0.7917], ["S", "1c", "2/3", "1/3", 0.9029]], "relaxed_in": "r²SCAN", "starting_structure": "a calculated one from the Materials Project"}, "ground_state": {"method": "r²SCAN", "program": "dft", "energy_above_hull_meV_per_atom": 0, "magnetic_order": "none"}, "notes_on_the_results": {"notes": ["No barrier is given for interstitial S, since the search in the learned potential failed to reach the saddle of a hop that may decide the barrier, and a second search, in PET-OMat, gave no sound path either. So DFT had no sound path to calculate. The search ran in the learned potential PET-MAD, in a supercell of 144 atoms that repeats every 7.6 Å, with the crystal's lattice held. The interstitial and its saddles were then relaxed again in a cell of 288 atoms (7.6 Å), whose energies are given. The potential has no notion of charge. The interstitial can rest in several forms. Form A is a pair of S atoms 2.07 Å apart that share one S14 site. Form B, which is as low, is a pair of S atoms 2.07 Å apart that share one S12 site. Form C, which is as low, is a pair of S atoms 2.06 Å apart that share one S16 site. Form D, which is as low, is a pair of S atoms 2.06 Å apart that share one S7 site. Form G, which is 0.04 eV higher, is a pair of S atoms 2.09 Å apart that share one S13 site. Form H, which is 0.04 eV higher, is a pair of S atoms 2.09 Å apart that share one S9 site. Form J, which is 0.05 eV higher, is a pair of S atoms 2.09 Å apart that share one S15 site. Form E is 0.04 eV higher, F is 0.04 eV higher, I is 0.04 eV higher, K is 0.05 eV higher, L is 0.05 eV higher, M is 0.05 eV higher, N is 0.06 eV higher, O is 0.09 eV higher and P is 0.09 eV higher. Energies are counted from the interstitial's lowest form. The interstitial's lowest hops are one from form A to form A, of 1.53 Å along ⟨2 −1 0⟩, with its saddle at 0.14 eV; one from form B to form B, of 1.51 Å along ⟨2 −1 0⟩, at 0.15 eV; one from form C to form C, of 1.51 Å in the ab plane, at 0.16 eV; one from form D to form D, of 1.50 Å in the ab plane, at 0.17 eV; one from form G to form G, of 1.56 Å in the ab plane, at 0.20 eV. Of 90 candidate hops, 50 were followed to a saddle, and 19 of those proved to be several hops in a row. As the potential relaxes them, without DFT, the hops that it followed to a saddle cross the crystal in the ab plane at 0.52 eV, which is at best an upper limit. That figure doesn't count as a value. Halfway along, and roughly relaxed by the potential in the smaller cell, one hop whose saddle wasn't reached lies at 0.21 eV. The search broke down there, so that is no result. Its band had its highest image at 4.57 eV when given up, which is no result either. The search was then repeated with PET-OMat as the potential. As the potential relaxes them, without DFT, the hops that it followed to a saddle cross the crystal in the ab plane at 0.50 eV, which is at best an upper limit. That figure doesn't count as a value. Halfway along, and roughly relaxed by the potential in the smaller cell, one hop whose saddle wasn't reached lies at 0.23 eV. The search broke down there, so that is no result. Its band had its highest image at 3.73 eV when given up, which is no result either. Every barrier, place, length and energy here, but the perfect crystal's, comes from structures that the learned potential relaxed and DFT didn't. Fixed settings of the search for hops, unless a run says otherwise: BFGS relaxes the defect's forms to 0.015 eV/Å or for 150 steps, whichever comes first. Each hop is first relaxed halfway along, in up to 5 of the roomiest ways past the atoms in between. Only hops that may bear on a barrier, and a few more, get a band, by one of those ways. Another way gets one only if its middle lies below that band's top, so a lower way can be missed. A band starts with 5 to 9 images between its ends, and has springs of 1 eV/Å² and the improved tangent. FIRE moves it to 0.3 eV/Å or for 25 steps, and then, with its top image climbing and looser limits for the others, to 0.04 eV/Å or for 80 steps. A band that passes a resting place is split there. A top image that hasn't settled is then moved on its own, by BFGS. A hop is given up if its ends relax to other places, if over 0.12 eV/Å is left on its top image, or if an atom jumps over 2.2 Å between images. In a larger cell BFGS relaxes each form and saddle to 0.01 eV/Å or for 110 steps, with a saddle kept from moving along its unstable mode, or along its band if none is found. It counts as lost there if its fastest atom's distance to one of its 4 nearest neighbours changes by over 0.3 Å. Any band still running 120 minutes into the search is stopped, and so is any relaxation at 180 minutes. Fixed settings of the denser bands in PET-MAD: up to 12 hops that still have no saddle, and may decide the easiest path or the barrier that was asked for, get such bands from two starts, and keep the lower. Those have 7 to 35 images between their ends, whatever number the run has set, and springs of 5 eV/Å². FIRE moves them whole for up to 250 steps, and only then do their top images climb, by BFGS. They are given up 220 minutes into the search, and in this potential the search's other two limits on time are 180 minutes longer than usual. Within one search, any second potential only recalculates the energies, with no atom moved, and its figures aren't given here."]}, "run_times": {"this_calculation": ["The learned potential PET-MAD, relaxations and nudged elastic bands for an interstitial's hops, then single points of the smaller cell in PET-OMat (145 atoms, at least 50 paths, minima and saddles relaxed again with 289 atoms): 5.2 h on 16 vCPUs (AMD EPYC).", "The learned potential PET-OMat, relaxations and nudged elastic bands for an interstitial's hops, then single points of the smaller cell in PET-MAD (145 atoms, at least 39 paths, minima and saddles relaxed again with 289 atoms): 5.1 h on 16 vCPUs (AMD EPYC).", "Together these used 165 vCPU-hours."]}}